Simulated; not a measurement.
{"material": "amorphous Nb₀.₈Si₀.₂O₂.₄ on Si", "family": "amorphous insulators on silicon, germanium and other cubic channels", "design": {"channel": "Si", "host": "Nb", "guest": "Si", "share": 0.2, "nitrogen": 0}, "what": "one periodic stack of amorphous Nb₀.₈Si₀.₂O₂.₄ and Si(001), with two interfaces", "formula": "Nb28O100Si95", "method": "A stack is periodic, with two abrupt interfaces on Si(001), and has no native oxide, interlayer, hydrogen or fixed charge. The insulator has just enough extra anions to take the electrons of the faces' cut bonds. The insulator was melted and quenched between the faces by the learned potential PET-MAD, with every mass set to 25 u, under restraints that keep the channel whole, its back bonds free of anions, the anions apart and the film unpolarised. Then r²SCAN relaxed it for up to about eight steps at one k-point, with the channel's inner planes held, and lined up the two sides by the potentials at their atoms. The insulator's edges are medians over 6 cells of the glass alone, which PET-MAD quenched and r²SCAN relaxed. They are from PBE0 with 1/ε∞ of exact exchange, in one snapshot of PET-MAD's zero-point and 300 K vibrations. The channel's edges are HSE06's at r²SCAN's lattice, with the valence edge raised as spin–orbit coupling raises r²SCAN's. The code is our DFT code, but for the channel's lattice and spin–orbit shift and the glass's ε∞, which are VASP's.", "check_against_measurements": {"summary": "This method failed its check, against internal photoemission from one group on 12 channels and photoemission from seven groups on silicon. Between channels, a change in the insulator's conduction edge over the channel's valence edge was 0.68 eV off (root mean square), where 0.5 was allowed and predicting no change gives 0.70. A change of insulator was 0.69 eV off for electrons, against 0.64, and 0.87 for holes, against 0.92. Without silica, both were about twice as far off as predicting no change. Against internal photoemission, the conduction edges of insulators other than silica lay 0.5 eV too low on silicon, on average, and 0.5 eV too high on germanium. Barriers for holes were 0.7 eV too high on average, and Al₂O₃'s and HfO₂'s on silicon 0.9 to 2.3 eV too high. Nine of the alloy channels weren't compared, SiGe among them. The channel's gap, which the barrier for electrons subtracts, is unchecked, as are the density, the permittivity and the bonds.", "properties": {}}, "caveats": ["The potential feels no long-range field, and it sets where the ions near the interface end up, and so the interface's dipole. Melting eight pairs again in r²SCAN moved their mean barriers by up to 0.7 eV, and the standard errors leave that out.", "A stack has a gap if r²SCAN gives it over 0.3 eV at its one k-point. The others are averaged in, and the mean is unsound if they are the majority.", "By our own rule, a cell is partly crystallised if its cations' strongest Bragg peak is over half a perfect crystal's. Glassy ones have 0.15 to 0.4 of it, and some lie between.", "The hybrid's gaps of these glasses can miss those of real films by about 2 eV either way. Silica's is 9.9 eV against a measured 8.9 (Afanas'ev and Stesmans, 2000)."], "this_stack": {"electron_barrier_ev": null, "hole_barrier_ev": null, "r2scan_gap_at_one_k_point_ev": 0.102}, "mean_of_all_stacks": {"electron_barrier_ev": null, "hole_barrier_ev": null, "percent_with_a_gap": 10.0}, "partly_crystallised": false, "strongest_bragg_peak_of_the_cations": 0.248, "mean_atom_of_the_channel_faces": {"bonds_to_insulator_anions": 2.062, "bonds_to_insulator_cations": 0.0, "bonds_along_the_face": 0.0, "share_with_under_four_bonds": 0.0}, "largest_force_left_ev_angstrom": 0.04, "quench_ps": 13.8, "structure_from_learned_potential": {"lattice_angstrom": [[10.88, 0.0, 0.0], [0.0, 10.88, 0.0], [0.0, 0.0, 35.715]], "sites_fractional": [["Si", 0.001, 0.0237, 0.3888], ["Si", 0.2205, 0.219, 0.3864], ["Si", 0.0293, 0.5211, 0.3765], ["Si", 0.2206, 0.74, 0.3801], ["Si", 0.5092, 0.0007, 0.3799], ["Si", 0.7052, 0.2264, 0.3806], ["Si", 0.5189, 0.5471, 0.3869], ["Si", 0.7288, 0.7405, 0.3783], ["Si", 0.1311, 0.3676, 0.3435], ["Si", 0.3646, 0.1182, 0.3457], ["Si", 0.1097, 0.8839, 0.3457], ["Si", 0.3715, 0.63, 0.3438], ["Si", 0.613, 0.384, 0.3443], ["Si", 0.867, 0.1281, 0.3463], ["Si", 0.6183, 0.8711, 0.3391], ["Si", 0.8761, 0.6285, 0.3431], ["Si", 0.9964, 0.2483, 0.3062], ["Si", 0.2442, 0.997, 0.3059], ["Si", 0.9986, 0.7532, 0.305], ["Si", 0.2531, 0.4972, 0.3054], ["Si", 0.4938, 0.2492, 0.3067], ["Si", 0.7513, 0.0001, 0.3051], ["Si", 0.4942, 0.7467, 0.3031], ["Si", 0.7494, 0.4977, 0.3058], ["Si", 0.125, 0.125, 0.2665], ["Si", 0.375, 0.375, 0.2665], ["Si", 0.125, 0.625, 0.2665], ["Si", 0.375, 0.875, 0.2665], ["Si", 0.625, 0.125, 0.2665], ["Si", 0.875, 0.375, 0.2665], ["Si", 0.625, 0.625, 0.2665], ["Si", 0.875, 0.875, 0.2665], ["Si", 0.0, 0.0, 0.2285], ["Si", 0.25, 0.25, 0.2285], ["Si", 0.0, 0.5, 0.2285], ["Si", 0.25, 0.75, 0.2285], ["Si", 0.5, 0.0, 0.2285], ["Si", 0.75, 0.25, 0.2285], ["Si", 0.5, 0.5, 0.2285], ["Si", 0.75, 0.75, 0.2285], ["Si", 0.125, 0.375, 0.1904], ["Si", 0.375, 0.125, 0.1904], ["Si", 0.125, 0.875, 0.1904], ["Si", 0.375, 0.625, 0.1904], ["Si", 0.625, 0.375, 0.1904], ["Si", 0.875, 0.125, 0.1904], ["Si", 0.625, 0.875, 0.1904], ["Si", 0.875, 0.625, 0.1904], ["Si", 0.0, 0.25, 0.1523], ["Si", 0.25, 0.0, 0.1523], ["Si", 0.0, 0.75, 0.1523], ["Si", 0.25, 0.5, 0.1523], ["Si", 0.5, 0.25, 0.1523], ["Si", 0.75, 0.0, 0.1523], ["Si", 0.5, 0.75, 0.1523], ["Si", 0.75, 0.5, 0.1523], ["Si", 0.125, 0.125, 0.1142], ["Si", 0.375, 0.375, 0.1142], ["Si", 0.125, 0.625, 0.1142], ["Si", 0.375, 0.875, 0.1142], ["Si", 0.625, 0.125, 0.1142], ["Si", 0.875, 0.375, 0.1142], ["Si", 0.625, 0.625, 0.1142], ["Si", 0.875, 0.875, 0.1142], ["Si", 0.9976, 0.0061, 0.077], ["Si", 0.2413, 0.2546, 0.0764], ["Si", 0.0004, 0.5027, 0.076], ["Si", 0.2491, 0.75, 0.076], ["Si", 0.4972, 0.0048, 0.0751], ["Si", 0.7437, 0.2549, 0.0764], ["Si", 0.5017, 0.5052, 0.0749], ["Si", 0.7461, 0.7496, 0.0748], ["Si", 0.122, 0.381, 0.0366], ["Si", 0.362, 0.1304, 0.0386], ["Si", 0.1258, 0.8829, 0.0404], ["Si", 0.3751, 0.6304, 0.0362], ["Si", 0.6305, 0.3837, 0.0362], ["Si", 0.8706, 0.1327, 0.04], ["Si", 0.6211, 0.8783, 0.0363], ["Si", 0.8759, 0.623, 0.0374], ["Si", 0.9778, 0.2685, 0.0006], ["Si", 0.2559, 0.9884, 0.9983], ["Si", 0.9815, 0.7786, 0.0051], ["Si", 0.2697, 0.4856, 0.9985], ["Si", 0.4699, 0.2799, 0.0057], ["Si", 0.7731, 0.9861, 0.002], ["Si", 0.4688, 0.7833, 0.9982], ["Si", 0.7618, 0.5023, 0.9941], ["O", 0.2223, 0.7043, 0.8938], ["O", 0.3037, 0.4464, 0.4855], ["O", 0.7803, 0.5258, 0.9469], ["O", 0.8393, 0.9068, 0.8486], ["Si", 0.1829, 0.7676, 0.7083], ["Nb", 0.1059, 0.6314, 0.9261], ["Nb", 0.9331, 0.2215, 0.7837], ["Nb", 0.3134, 0.571, 0.5234], ["O", 0.409, 0.6156, 0.7697], ["O", 0.2876, 0.2696, 0.4249], ["O", 0.7993, 0.8386, 0.4838], ["Nb", 0.8568, 0.8428, 0.8965], ["O", 0.64, 0.6452, 0.6006], ["O", 0.5593, 0.8032, 0.4796], ["O", 0.8913, 0.7444, 0.5639], ["O", 0.1253, 0.6282, 0.3899], ["Si", 0.4499, 0.7969, 0.6722], ["Nb", 0.6455, 0.2448, 0.7388], ["O", 0.6551, 0.8221, 0.5458], ["O", 0.9808, 0.7322, 0.8959], ["O", 0.6502, 0.6152, 0.9909], ["O", 0.5184, 0.918, 0.6881], ["O", 0.0098, 0.6167, 0.4974], ["O", 0.7526, 0.833, 0.4137], ["O", 0.3911, 0.7346, 0.8382], ["Si", 0.6812, 0.7687, 0.5033], ["O", 0.7494, 0.8121, 0.9388], ["O", 0.3722, 0.38, 0.9881], ["O", 0.6228, 0.0579, 0.7651], ["O", 0.1942, 0.869, 0.813], ["Nb", 0.6269, 0.15, 0.9313], ["O", 0.0371, 0.3409, 0.4887], ["O", 0.8235, 0.8936, 0.7708], ["O", 0.5317, 0.6722, 0.6824], ["O", 0.5627, 0.5569, 0.9056], ["O", 0.1495, 0.9479, 0.8881], ["O", 0.6946, 0.6228, 0.5103], ["O", 0.1105, 0.1233, 0.3993], ["O", 0.147, 0.5236, 0.784], ["O", 0.2622, 0.7977, 0.4202], ["O", 0.9436, 0.5556, 0.6966], ["O", 0.1454, 0.8736, 0.7375], ["Nb", 0.2552, 0.8516, 0.8634], ["O", 0.63, 0.404, 0.7093], ["O", 0.709, 0.2899, 0.9209], ["O", 0.0433, 0.0995, 0.7656], ["O", 0.1696, 0.5844, 0.5493], ["Si", 0.175, 0.2204, 0.8434], ["O", 0.8793, 0.4771, 0.5445], ["O", 0.4248, 0.8007, 0.6277], ["O", 0.7344, 0.6877, 0.8826], ["O", 0.4608, 0.6493, 0.4226], ["Si", 0.4917, 0.0629, 0.8734], ["O", 0.4761, 0.4293, 0.4142], ["O", 0.9386, 0.9843, 0.9188], ["O", 0.8193, 0.1404, 0.812], ["Nb", 0.4497, 0.3037, 0.8209], ["O", 0.2185, 0.105, 0.8176], ["O", 0.5238, 0.2096, 0.4596], ["O", 0.4063, 0.9432, 0.558], ["O", 0.6327, 0.0316, 0.8873], ["O", 0.3968, 0.9492, 0.8721], ["Nb", 0.696, 0.4394, 0.5079], ["O", 0.6444, 0.8973, 0.6091], ["O", 0.4432, 0.6638, 0.558], ["O", 0.8854, 0.8887, 0.9948], ["O", 0.5914, 0.3035, 0.7834], ["Nb", 0.2949, 0.5036, 0.7559], ["Nb", 0.5152, 0.4994, 0.6839], ["O", 0.7268, 0.0489, 0.963], ["Nb", 0.8732, 0.3803, 0.9168], ["O", 0.6426, 0.4209, 0.562], ["O", 0.8126, 0.2113, 0.7395], ["O", 0.3275, 0.047, 0.75], ["Nb", 0.9748, 0.6553, 0.6552], ["O", 0.3634, 0.8873, 0.9914], ["O", 0.6529, 0.6166, 0.391], ["Si", 0.8025, 0.9255, 0.4461], ["O", 0.5372, 0.2011, 0.9736], ["O", 0.0474, 0.1842, 0.9699], ["O", 0.9337, 0.9744, 0.4279], ["O", 0.9206, 0.3981, 0.7702], ["O", 0.0105, 0.5819, 0.6106], ["O", 0.7166, 0.2618, 0.4983], ["O", 0.4702, 0.9274, 0.4181], ["O", 0.8373, 0.7503, 0.6434], ["Nb", 0.4902, 0.0008, 0.7347], ["Nb", 0.0346, 0.4901, 0.7423], ["O", 0.2153, 0.5457, 0.96], ["O", 0.0435, 0.7239, 0.9668], ["Si", 0.6766, 0.1887, 0.4606], ["Nb", 0.4923, 0.8317, 0.5784], ["Nb", 0.4141, 0.3463, 0.4545], ["O", 0.5013, 0.4523, 0.6335], ["O", 0.7376, 0.2591, 0.4244], ["Nb", 0.7457, 0.9686, 0.8054], ["O", 0.4629, 0.1587, 0.9072], ["Nb", 0.983, 0.6008, 0.5504], ["Nb", 0.662, 0.5419, 0.8622], ["O", 0.9949, 0.4544, 0.4157], ["O", 0.5415, 0.4363, 0.4882], ["O", 0.7195, 0.045, 0.4577], ["O", 0.0481, 0.2659, 0.8234], ["O", 0.4757, 0.8495, 0.7605], ["O", 0.5354, 0.409, 0.8494], ["O", 0.3206, 0.7885, 0.6937], ["Nb", 0.0749, 0.0903, 0.9241], ["O", 0.3612, 0.3623, 0.7764], ["O", 0.3671, 0.4722, 0.7041], ["O", 0.4876, 0.1377, 0.8336], ["Nb", 0.1833, 0.9967, 0.7759], ["Nb", 0.7493, 0.7727, 0.5966], ["O", 0.1585, 0.1829, 0.8871], ["O", 0.1704, 0.6292, 0.7241], ["Nb", 0.5221, 0.5102, 0.5833], ["Nb", 0.6504, 0.6675, 0.9388], ["O", 0.0182, 0.4891, 0.9138], ["Nb", 0.9757, 0.4691, 0.4682], ["O", 0.2911, 0.3144, 0.8441], ["O", 0.5055, 0.7504, 0.9548], ["O", 0.9451, 0.2355, 0.9089], ["O", 0.607, 0.8701, 0.8204], ["O", 0.5267, 0.163, 0.7099], ["O", 0.8833, 0.3652, 0.9786], ["O", 0.6082, 0.1118, 0.3873], ["Nb", 0.5058, 0.7392, 0.8028], ["O", 0.3287, 0.7078, 0.4911], ["O", 0.6254, 0.6142, 0.8149], ["O", 0.8045, 0.4642, 0.4672], ["O", 0.3892, 0.4456, 0.5579], ["O", 0.1974, 0.0182, 0.9573], ["O", 0.8005, 0.4416, 0.8699], ["Nb", 0.417, 0.7831, 0.4478], ["O", 0.0926, 0.7695, 0.6709], ["O", 0.1398, 0.3832, 0.7251]]}, "structure_after_r2scan": {"lattice_angstrom": [[10.88, 0.0, 0.0], [0.0, 10.88, 0.0], [0.0, 0.0, 35.715]], "sites_fractional": [["Si", 0.0083, 0.0243, 0.3859], ["Si", 0.2262, 0.2181, 0.3837], ["Si", 0.0371, 0.5195, 0.3768], ["Si", 0.2258, 0.7402, 0.3802], ["Si", 0.5156, 0.0005, 0.3777], ["Si", 0.7119, 0.2248, 0.3776], ["Si", 0.5265, 0.5436, 0.3828], ["Si", 0.7349, 0.7368, 0.3764], ["Si", 0.1351, 0.3682, 0.3425], ["Si", 0.3688, 0.1169, 0.3444], ["Si", 0.1149, 0.8827, 0.3452], ["Si", 0.3742, 0.631, 0.3436], ["Si", 0.617, 0.3834, 0.3432], ["Si", 0.872, 0.1274, 0.3447], ["Si", 0.6229, 0.8684, 0.3382], ["Si", 0.8825, 0.6249, 0.3431], ["Si", 0.9992, 0.2497, 0.3053], ["Si", 0.2457, 0.9972, 0.3051], ["Si", 0.001, 0.7528, 0.3048], ["Si", 0.2552, 0.4993, 0.3049], ["Si", 0.4957, 0.2495, 0.3059], ["Si", 0.7529, 0.0001, 0.3044], ["Si", 0.4952, 0.7472, 0.3027], ["Si", 0.7521, 0.4989, 0.3052], ["Si", 0.125, 0.125, 0.2665], ["Si", 0.375, 0.375, 0.2665], ["Si", 0.125, 0.625, 0.2665], ["Si", 0.375, 0.875, 0.2665], ["Si", 0.625, 0.125, 0.2665], ["Si", 0.875, 0.375, 0.2665], ["Si", 0.625, 0.625, 0.2665], ["Si", 0.875, 0.875, 0.2665], ["Si", 0.0, 0.0, 0.2285], ["Si", 0.25, 0.25, 0.2285], ["Si", 0.0, 0.5, 0.2285], ["Si", 0.25, 0.75, 0.2285], ["Si", 0.5, 0.0, 0.2285], ["Si", 0.75, 0.25, 0.2285], ["Si", 0.5, 0.5, 0.2285], ["Si", 0.75, 0.75, 0.2285], ["Si", 0.125, 0.375, 0.1904], ["Si", 0.375, 0.125, 0.1904], ["Si", 0.125, 0.875, 0.1904], ["Si", 0.375, 0.625, 0.1904], ["Si", 0.625, 0.375, 0.1904], ["Si", 0.875, 0.125, 0.1904], ["Si", 0.625, 0.875, 0.1904], ["Si", 0.875, 0.625, 0.1904], ["Si", 0.0, 0.25, 0.1523], ["Si", 0.25, 0.0, 0.1523], ["Si", 0.0, 0.75, 0.1523], ["Si", 0.25, 0.5, 0.1523], ["Si", 0.5, 0.25, 0.1523], ["Si", 0.75, 0.0, 0.1523], ["Si", 0.5, 0.75, 0.1523], ["Si", 0.75, 0.5, 0.1523], ["Si", 0.125, 0.125, 0.1142], ["Si", 0.375, 0.375, 0.1142], ["Si", 0.125, 0.625, 0.1142], ["Si", 0.375, 0.875, 0.1142], ["Si", 0.625, 0.125, 0.1142], ["Si", 0.875, 0.375, 0.1142], ["Si", 0.625, 0.625, 0.1142], ["Si", 0.875, 0.875, 0.1142], ["Si", 0.0008, 0.0023, 0.0771], ["Si", 0.2456, 0.2506, 0.0762], ["Si", 0.0026, 0.4986, 0.0757], ["Si", 0.2512, 0.7484, 0.0762], ["Si", 0.4987, 0.0021, 0.0749], ["Si", 0.748, 0.2515, 0.0765], ["Si", 0.5017, 0.5031, 0.0756], ["Si", 0.7476, 0.7489, 0.0758], ["Si", 0.1251, 0.3747, 0.0363], ["Si", 0.3644, 0.1252, 0.0374], ["Si", 0.1288, 0.8794, 0.0398], ["Si", 0.3762, 0.6274, 0.0365], ["Si", 0.628, 0.3771, 0.0375], ["Si", 0.8737, 0.1264, 0.0399], ["Si", 0.6227, 0.8737, 0.0365], ["Si", 0.8775, 0.623, 0.0385], ["Si", 0.9927, 0.2491, 0.0004], ["Si", 0.2625, 0.979, 0.9976], ["Si", 0.984, 0.7743, 0.0055], ["Si", 0.2736, 0.4801, 0.9999], ["Si", 0.4721, 0.2752, 0.005], ["Si", 0.7761, 0.9784, 0.0031], ["Si", 0.476, 0.7739, 0.9983], ["Si", 0.7404, 0.5171, 0.9994], ["O", 0.2251, 0.6856, 0.8922], ["O", 0.3174, 0.4339, 0.4853], ["O", 0.768, 0.5135, 0.9528], ["O", 0.8473, 0.8881, 0.849], ["Si", 0.2149, 0.7359, 0.7049], ["Nb", 0.109, 0.621, 0.9277], ["Nb", 0.9579, 0.1876, 0.7794], ["Nb", 0.3406, 0.5601, 0.5214], ["O", 0.43, 0.5863, 0.7678], ["O", 0.2966, 0.2672, 0.4223], ["O", 0.8157, 0.8364, 0.4807], ["Nb", 0.8591, 0.8318, 0.8983], ["O", 0.6781, 0.6324, 0.5967], ["O", 0.574, 0.7998, 0.478], ["O", 0.9225, 0.737, 0.5599], ["O", 0.1296, 0.6296, 0.3901], ["Si", 0.4839, 0.7678, 0.6703], ["Nb", 0.6685, 0.2143, 0.737], ["O", 0.6812, 0.8139, 0.5435], ["O", 0.981, 0.7218, 0.8965], ["O", 0.633, 0.6234, 0.9929], ["O", 0.5475, 0.8919, 0.686], ["O", 0.0531, 0.6099, 0.4942], ["O", 0.7595, 0.8298, 0.4116], ["O", 0.4053, 0.7107, 0.8359], ["Si", 0.6986, 0.7645, 0.4999], ["O", 0.7546, 0.7944, 0.9403], ["O", 0.3766, 0.3774, 0.9875], ["O", 0.6452, 0.0275, 0.7631], ["O", 0.2058, 0.837, 0.8111], ["Nb", 0.6287, 0.1358, 0.9314], ["O", 0.0589, 0.3272, 0.4867], ["O", 0.8387, 0.8547, 0.7714], ["O", 0.5685, 0.6461, 0.6815], ["O", 0.5652, 0.5378, 0.9059], ["O", 0.1578, 0.9291, 0.8852], ["O", 0.7158, 0.6185, 0.5059], ["O", 0.1163, 0.124, 0.3975], ["O", 0.1731, 0.4848, 0.7789], ["O", 0.27, 0.796, 0.4205], ["O", 0.9741, 0.528, 0.6912], ["O", 0.1788, 0.8421, 0.7344], ["Nb", 0.2631, 0.8287, 0.8627], ["O", 0.6577, 0.3745, 0.7082], ["O", 0.72, 0.2693, 0.9186], ["O", 0.0669, 0.064, 0.7618], ["O", 0.2014, 0.578, 0.5497], ["Si", 0.1946, 0.1905, 0.8406], ["O", 0.9146, 0.4721, 0.5362], ["O", 0.4605, 0.7723, 0.6259], ["O", 0.7286, 0.6792, 0.8829], ["O", 0.4727, 0.6562, 0.4189], ["Si", 0.5053, 0.0339, 0.8731], ["O", 0.4816, 0.4335, 0.4132], ["O", 0.9483, 0.9729, 0.9182], ["O", 0.8429, 0.1095, 0.8078], ["Nb", 0.4743, 0.2726, 0.8195], ["O", 0.2362, 0.0707, 0.8163], ["O", 0.5342, 0.2053, 0.4568], ["O", 0.4306, 0.9269, 0.5587], ["O", 0.643, 0.0046, 0.8894], ["O", 0.4088, 0.9212, 0.8717], ["Nb", 0.7119, 0.4354, 0.5024], ["O", 0.6747, 0.8847, 0.607], ["O", 0.4772, 0.651, 0.5554], ["O", 0.8897, 0.8845, 0.9938], ["O", 0.6184, 0.2694, 0.7825], ["Nb", 0.3232, 0.47, 0.7523], ["Nb", 0.5487, 0.4735, 0.6819], ["O", 0.7266, 0.0377, 0.9636], ["Nb", 0.8802, 0.3613, 0.9219], ["O", 0.6755, 0.4133, 0.5577], ["O", 0.8338, 0.1761, 0.7356], ["O", 0.3529, 0.017, 0.7501], ["Nb", 0.0039, 0.6352, 0.6512], ["O", 0.3726, 0.8811, 0.9915], ["O", 0.6614, 0.6115, 0.389], ["Si", 0.813, 0.9233, 0.4431], ["O", 0.539, 0.2041, 0.9707], ["O", 0.064, 0.1614, 0.9705], ["O", 0.9429, 0.9728, 0.425], ["O", 0.9504, 0.3609, 0.763], ["O", 0.0361, 0.5658, 0.6063], ["O", 0.7289, 0.2576, 0.4947], ["O", 0.4795, 0.9293, 0.4167], ["O", 0.8707, 0.7361, 0.6404], ["Nb", 0.5135, 0.9705, 0.7329], ["Nb", 0.0632, 0.4573, 0.736], ["O", 0.2201, 0.5402, 0.9608], ["O", 0.0458, 0.718, 0.967], ["Si", 0.6867, 0.1849, 0.4572], ["Nb", 0.5235, 0.8163, 0.5765], ["Nb", 0.4237, 0.3405, 0.4514], ["O", 0.5415, 0.4351, 0.6311], ["O", 0.7461, 0.2575, 0.4214], ["Nb", 0.7627, 0.9393, 0.8043], ["O", 0.4697, 0.1367, 0.9043], ["Nb", 0.0163, 0.596, 0.5459], ["Nb", 0.6705, 0.5248, 0.8639], ["O", 0.0155, 0.4481, 0.4164], ["O", 0.5547, 0.4359, 0.485], ["O", 0.7284, 0.0413, 0.4548], ["O", 0.0704, 0.2352, 0.8186], ["O", 0.5022, 0.8181, 0.7571], ["O", 0.5535, 0.3822, 0.8479], ["O", 0.3542, 0.7535, 0.6914], ["Nb", 0.0876, 0.0752, 0.9233], ["O", 0.3915, 0.3301, 0.7728], ["O", 0.3973, 0.4476, 0.7004], ["O", 0.5088, 0.1059, 0.8323], ["Nb", 0.206, 0.9629, 0.774], ["Nb", 0.7823, 0.7637, 0.5935], ["O", 0.171, 0.1627, 0.8845], ["O", 0.1981, 0.5985, 0.7208], ["Nb", 0.5549, 0.4976, 0.5806], ["Nb", 0.6453, 0.6569, 0.9383], ["O", 0.0168, 0.4836, 0.9167], ["Nb", 0.9966, 0.4589, 0.4687], ["O", 0.3118, 0.2831, 0.8397], ["O", 0.5039, 0.7446, 0.9528], ["O", 0.9637, 0.2268, 0.9094], ["O", 0.618, 0.8485, 0.8188], ["O", 0.5485, 0.1348, 0.7084], ["O", 0.902, 0.3398, 0.9756], ["O", 0.6136, 0.112, 0.3852], ["Nb", 0.5227, 0.7122, 0.8017], ["O", 0.3505, 0.6946, 0.4901], ["O", 0.6411, 0.5902, 0.8143], ["O", 0.8235, 0.4561, 0.4632], ["O", 0.4203, 0.434, 0.5566], ["O", 0.2099, 0.9987, 0.9546], ["O", 0.8095, 0.4359, 0.8733], ["Nb", 0.4291, 0.7851, 0.4454], ["O", 0.127, 0.7436, 0.6673], ["O", 0.1681, 0.3518, 0.7181]]}, "definitions": "The barrier for holes is the channel's valence edge less the insulator's, and that for electrons is the insulator's conduction edge less the channel's. By our own rule, the glass's valence edge passes over one filled level for every 20 anions, which in oxides usually puts it 0.2 to 0.7 eV under the highest, and with nitrogen can put it further. Its conduction edge passes over up to as many empty levels that are spread over fewer than ten atoms.", "notes_on_the_results": {"why_null": "Most of this design's stacks have no gap, so charge can cross their interfaces and pin the line-up. The mean barriers are left null, as are those of each stack with no gap."}, "run_times": ["r²SCAN and HSE06 on the channel's crystal in our DFT code (8 atoms): 26 s on 16 vCPUs (Intel Xeon).", "melt, quench and vibrations of the glass with PET-MAD, 6 runs (102 atoms): 1,927 to 2,257 s each on 4 vCPUs (AMD EPYC).", "r²SCAN relaxation of the glass in our DFT code, 6 runs (102 atoms): 293 to 1,144 s each on 16 vCPUs (AMD EPYC, Intel Xeon).", "levels of the glass in our DFT code, once with HSE06 and twice with dielectric-dependent PBE0, 6 runs (102 atoms): 356 to 1,213 s each on 16 vCPUs (AMD EPYC, Intel Xeon).", "melt and quench of the insulator on the channel with PET-MAD, 10 runs (223 atoms): 582 to 1,445 s each on 16 vCPUs (AMD EPYC, Intel Xeon).", "r²SCAN relaxation of the stack in our DFT code, 10 runs (223 atoms): 152 to 342 s each on 16 vCPUs (AMD EPYC, Intel Xeon)."]}